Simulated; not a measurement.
{"formula": "Ti3NbC2As2", "space_group": "P3m1", "property": "orbital make-up of the electronic states", "method": {"name": "r²SCAN, with Löwdin's projections of the states", "program": "our DFT code", "known_error": "In our tests on 61 crystals, our DFT code and VASP agreed within 0.05 eV on a centre and 1 point on a share nine times in ten, but another choice of orbitals often changes a share by 10 to 60% of itself, and typically moves a centre by 0.1 eV, or by 0.3 for an early metal's d and 0.7 for a metal's p."}, "notes": ["Our DFT code projects the states on free atoms' orbitals, made orthogonal by Löwdin's method, and our own script averages over energy, so counts and shares are approximate.", "A shell's centre is the mean energy of the middle 80% of its filled states, over all its element's atoms, and its marks are the means around their 10% and 90% points. Its count includes its share of the bonds, so a formally empty shell has one too.", "Energies are from the Fermi level, and states are counted down to −17 eV. A shell may have gaps between its marks, so its centre is a mean and needn't be a level. Weight in a distant band can pull a mark far out, and the centre too.", "Densities of states are of both spins, and are converged to about 5%, except beside narrow peaks and in dips. Those at the Fermi level are averaged over about 0.1 eV, so beside a steep edge they take in its tail.", "The rest of the states lies in shells that aren't named, such as most elements' outer s, or in no orbital, as between the atoms. Most metals' empty p shells aren't projected on, so their neighbours' counts and shares take in part of that weight."], "structure": {"cell": {"a": 3.245, "c": 11.867}, "sites": [["Ti", "1a", 0, 0, 0], ["Ti", "1a", 0, 0, 0.3052], ["Ti", "1b", "1/3", "2/3", 0.4958], ["Nb", "1b", "1/3", "2/3", 0.8064], ["C", "1c", "2/3", "1/3", 0.4003], ["C", "1c", "2/3", "1/3", 0.9079], ["As", "1a", 0, 0, 0.6486], ["As", "1b", "1/3", "2/3", 0.153]], "relaxed_in": "r²SCAN", "starting_structure": "a calculated one from the Open Quantum Materials Database"}, "values": {"filled_shells": {"Ti 3d": {"electrons_per_atom": 2.8, "centre_eV": -2.56, "lower_mark_eV": null, "upper_mark_eV": -0.3}, "Nb 4d": {"electrons_per_atom": 4.1, "centre_eV": null, "lower_mark_eV": null, "upper_mark_eV": -0.5}, "C 2p": {"electrons_per_atom": 3.4, "centre_eV": -3.52, "lower_mark_eV": -5.2, "upper_mark_eV": -2.3}, "As 4s": {"electrons_per_atom": 1.6, "centre_eV": -11.26, "lower_mark_eV": -12.7, "upper_mark_eV": -8.3}, "As 4p": {"electrons_per_atom": 3.7, "centre_eV": -3.36, "lower_mark_eV": -5.7, "upper_mark_eV": -0.8}}, "states_at_the_fermi_level_per_eV_per_atom": 0.55, "mean_states_per_eV_per_atom_in_ranges_from_the_fermi_level": {"−1.5 to 0 eV": 0.43, "−0.3 to 0 eV": 0.61, "0 to 0.3 eV": 0.33, "0 to 1.5 eV": 0.37}, "shares_at_the_fermi_level_percent": {"Ti 3d": 55, "Nb 4d": 19, "As 4p": 17, "C 2p": 5, "As 4s": 1, "the rest": 3}, "states_at_the_fermi_level_per_eV_per_atom_of_its_element": {"Ti 3d": 0.8, "Nb 4d": 0.84, "C 2p": 0.12, "As 4s": 0.017, "As 4p": 0.38}}, "ground_state": {"method": "r²SCAN", "program": "our DFT code", "energy_above_hull_meV_per_atom": 11, "magnetic_order": "none"}, "notes_on_the_results": {"notes": ["Part of Nb 4d lies far down, among the s bands, which pull its lower mark down to −8.7 eV, and can pull its centre too, which comes out at −3.32 eV, so neither is given as a value.", "Part of Ti 3d lies far down, among the s bands, which pull its lower mark down to −7.2 eV, so that isn't given as a value.", "Within 1.5 eV of the Fermi level the density of states, per eV and atom and averaged over about 0.1 eV, is highest (0.63) at −0.10 eV. It stays above half of that from −1.03 to +0.18 eV. Within 1.5 eV of the Fermi level it is lowest (0.16) at +0.35 eV."]}, "run_times": {"this_property": ["Our DFT code, r²SCAN single point with density of states (8 atoms, 507 k-points, 3,174-point k-mesh for the density of states): 31 s on 16 vCPUs (AMD EPYC)."]}}